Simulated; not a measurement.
{"formula": "La4N2Te2S", "space_group": "C2/m", "property": "phonon spectrum", "method": {"name": "harmonic phonons by finite displacements in r²SCAN+rVV10", "program": "The DFT code for the forces and phonopy 4.13 for the interpolation, with our own scripts for the force constants and sums", "known_error": "In our tests of r²SCAN on insulators without moments, the highest optical frequency at Γ, without any longitudinal shift, was typically 1.3% from the measured one (91 crystals) and the entropy at 298 K 1.2% (62), with nine in ten within about 6 and 4%, but one soft polar mode was 30% too low."}, "notes": ["The force constants are from frozen waves at 14 distinct wavevectors, on a superlattice that is at least 15 Å across.", "The LO–TO splitting is from Born charges and ε∞ found by perturbation theory with r²SCAN.", "The optical frequencies at Γ are without the shift of the longitudinal modes.", "The sums over the modes are given whether or not the crystal survives to each temperature, and leave out anharmonicity and thermal expansion.", "An instability between the calculated wavevectors could be missed, as could a weak one to a uniform strain.", "The Debye temperature is that of a Debye spectrum with the same mean frequency, and can lie far from the usual one, which rests on the sound waves.", "The dispersion's lines are in the reciprocal axes of the conventional cell, and run from Γ up to the wave that doubles the primitive cell. A point with * is interpolated, which is least sure for the lowest branches, and can make a real mode imaginary. At ζ = 0 the longitudinal modes have their shift for that direction.", "Wavevectors q are in the reciprocal axes of the conventional cell.", "The values leave out spin–orbit coupling.", "The remaining notes are on the crystal's structure and ground state.", "Without spin–orbit coupling, a narrow gap in r²SCAN+rVV10 of a compound of Sb, Te, Hg or Tl can be too wide as well as too narrow."], "structure": {"cell": {"a": 15.764, "b": 4.182, "c": 7.666, "beta": 109.65}, "sites": [["La", "4i", 0.21, 0, 0.1558], ["La", "4i", 0.4636, 0, 0.2346], ["N", "4i", 0.3281, 0, 0.0208], ["Te", "4i", 0.1319, 0, 0.5364], ["S", "2a", 0, 0, 0]], "relaxed_in": "r²SCAN+rVV10", "starting_structure": "a calculated one from the Alexandria database"}, "values": {"has_imaginary_modes": false, "highest_frequency_cm-1": 575, "optical_frequencies_at_gamma_cm-1": [69, 75, 75, 85, 90, 90, 96, 98, 103, 104, 112, 117, 155, 176, 185, 186, 230, 234, 312, 346, 354, 414, 475, 545], "highest_longitudinal_frequency_at_gamma_cm-1": 575, "frequencies_at_zone_boundary_cm-1": {"q = (0, 0, 1/2)": [32, 36, 60, 61, 70, 70, 82, 89, 92, 94, 98, 98, 115, 116, 117, 160, 171, 179, 189, 230, 240, 311, 348, 354, 409, 554, 556], "q = (1, 0, 0)": [42, 52, 52, 52, 68, 71, 82, 88, 96, 97, 99, 104, 114, 121, 132, 134, 171, 179, 201, 231, 252, 311, 340, 353, 441, 540, 565], "q = (1, 0, 1/2)": [45, 48, 64, 64, 69, 72, 76, 79, 87, 96, 104, 105, 107, 113, 134, 140, 171, 183, 196, 231, 266, 313, 344, 353, 460, 482, 550], "q = (1/2, 1/2, 1/2)": [69, 73, 75, 80, 83, 91, 94, 94, 100, 105, 112, 118, 119, 128, 140, 150, 179, 186, 186, 227, 233, 318, 321, 420, 421, 500, 509], "q = (1/2, 1/2, 0)": [73, 74, 79, 84, 88, 89, 90, 94, 101, 102, 112, 113, 123, 123, 136, 159, 176, 183, 185, 228, 234, 318, 320, 418, 428, 510, 510]}, "dispersion_cm-1": {"(ζ, 0, 0)": {"ζ = 0": [0, 0, 0, 69, 75, 80, 85, 90, 90, 96, 103, 103, 107, 112, 117, 155, 182, 185, 199, 231, 250, 312, 346, 354, 430, 545, 556], "ζ = 1/2": [25, 28, 41, 67, 68, 72, 89, 89, 95, 96, 97, 105, 113, 116, 119, 148, 174, 184, 200, 231, 251, 312, 343, 354, 436, 541, 561], "ζ = 1": [42, 52, 52, 52, 68, 71, 82, 88, 96, 97, 99, 104, 114, 121, 132, 134, 171, 179, 201, 231, 252, 311, 340, 353, 441, 540, 565]}, "(0, ζ, 0)": {"ζ = 0": [0, 0, 0, 69, 75, 85, 85, 90, 90, 98, 102, 103, 104, 112, 117, 155, 176, 185, 186, 234, 247, 346, 354, 408, 414, 475, 545], "ζ = 1/2": [73, 75, 79, 83, 87, 88, 91, 97, 99, 107, 107, 112, 122, 126, 135, 159, 178, 181, 185, 231, 231, 316, 321, 423, 424, 505, 515], "ζ = 1": [42, 52, 52, 52, 68, 71, 82, 88, 96, 97, 99, 104, 114, 121, 132, 134, 171, 179, 201, 231, 252, 311, 340, 353, 441, 540, 565]}, "(0, 0, ζ)": {"ζ = 0": [0, 0, 0, 69, 75, 76, 85, 90, 90, 96, 98, 103, 112, 117, 132, 155, 176, 185, 186, 231, 241, 312, 346, 354, 414, 545, 554], "ζ = 1/4*": [21, 21, 45, 67, 71, 71, 79, 88, 89, 95, 97, 111, 114, 115, 125, 155, 176, 182, 187, 230, 240, 311, 347, 354, 412, 549, 556], "ζ = 1/2": [32, 36, 60, 61, 70, 70, 82, 89, 92, 94, 98, 98, 115, 116, 117, 160, 171, 179, 189, 230, 240, 311, 348, 354, 409, 554, 556]}}, "density_of_states": {"bin_width_cm-1": 40, "percent_of_modes": [1, 15, 32, 11, 11, 6, 1, 2, 7, 1, 2, 3, 3, 3, 0]}, "mean_frequency_cm-1": 187, "mean_frequency_by_element_cm-1": {"La": 120, "N": 405, "Te": 89, "S": 216}, "debye_temperature_of_the_mean_frequency_K": 359, "widest_gap_cm-1": 41, "branch_groups": [{"branches": 16, "range_cm-1": [0, 160], "kinetic_energy_percent": {"La": 60, "Te": 37}}, {"branches": 3, "range_cm-1": [170, 201], "kinetic_energy_percent": {"La": 66, "S": 32}}, {"branches": 2, "range_cm-1": [227, 270], "kinetic_energy_percent": {"S": 86}}, {"branches": 6, "range_cm-1": [311, 575], "kinetic_energy_percent": {"N": 94}}], "zero_point_energy_meV_per_atom": 34.8, "vibrational_free_energy_meV_per_atom": {"50 K": 34, "100 K": 29, "200 K": 9, "298 K": -23, "600 K": -160, "1000 K": -400}, "vibrational_entropy_J_per_K_mol_atoms": {"50 K": 4.7, "100 K": 13.2, "200 K": 26.0, "298 K": 34.7, "600 K": 51.3, "1000 K": 63.8}, "isochoric_heat_capacity_J_per_K_mol_atoms": {"50 K": 8.8, "100 K": 15.6, "200 K": 20.8, "298 K": 22.7, "600 K": 24.3, "1000 K": 24.7}, "isochoric_specific_heat_at_298_K_J_per_g_K": 0.235, "mean_on_site_force_constant_N_per_m": {"La": 147, "N": 144, "Te": 64, "S": 94}, "rms_displacement_along_one_axis_at_298_K_Å": {"La": 0.085, "N": 0.091, "Te": 0.098, "S": 0.093}, "rms_displacement_along_one_axis_at_0_K_Å": {"La": 0.035, "N": 0.059, "Te": 0.04, "S": 0.052}, "rms_displacement_by_axis_at_298_K_Å": {"La": {"a": 0.086, "b": 0.083, "c": 0.087}, "N": {"a": 0.088, "b": 0.091, "c": 0.097}, "Te": {"a": 0.099, "b": 0.098, "c": 0.097}, "S": {"a": 0.091, "b": 0.09, "c": 0.093}}}, "ground_state": {"method": "r²SCAN+rVV10", "program": "dft", "energy_above_hull_meV_per_atom": 0, "magnetic_order": "none"}, "notes_on_the_results": {"notes": ["The zone's boundary is listed only where a wave doubles the cell. The softest mode there has 81% of its kinetic energy on La and 10% on Te, and moves the atoms mostly along b."]}, "run_times": {"this_property": ["r²SCAN+rVV10 single point, 171 runs: from 18 s (9 atoms, 288 k-points) to 5.0 min (36 atoms, 72 k-points) on 16 vCPUs (Intel Xeon), summing to 4.4 h.", "r²SCAN DFPT permittivity and Born charges with their ground state (9 atoms, 96 k-points, further k-points of its own for the field's response): 45 s on 16 vCPUs (AMD EPYC).", "phonopy, phonon spectrum and thermal properties from given force constants (9 atoms): 5 s on 4 vCPUs (AMD EPYC).", "phonopy, phonon density of states from given force constants (9 atoms): 3 s on 4 vCPUs (AMD EPYC).", "phonopy, phonon dispersion from given force constants (9 atoms): 2 s on 4 vCPUs (AMD EPYC).", "Together these used 71 vCPU-hours."]}}